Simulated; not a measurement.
{"formula": "CrPt6Al", "space_group": "P4/mmm", "property": "orbital make-up of the electronic states", "method": {"name": "r²SCAN, with Löwdin's projections of the states", "program": "our DFT code", "known_error": "In our tests on 61 crystals, our DFT code and VASP agreed within 0.05 eV on a centre and 1 point on a share nine times in ten, but another choice of orbitals often changes a share by 10 to 60% of itself, and typically moves a centre by 0.1 eV, or by 0.3 for an early metal's d and 0.7 for a metal's p."}, "notes": ["Our DFT code projects the states on free atoms' orbitals, made orthogonal by Löwdin's method, and our own script averages over energy, so counts and shares are approximate.", "A shell's centre is the mean energy of the middle 80% of its filled states, over all its element's atoms, and its marks are the means around their 10% and 90% points. Its count includes its share of the bonds, so a formally empty shell has one too.", "Energies are from the Fermi level, and states are counted down to −12 eV, or −17 for Cr 3d and Al 3p. A shell may have gaps between its marks, so its centre is a mean and needn't be a level. Weight in a distant band can pull a mark far out, and the centre too.", "Densities of states are of both spins, and are converged to about 5%, except beside narrow peaks and in dips. Those at the Fermi level are averaged over about 0.1 eV, so beside a steep edge they take in its tail.", "The rest of the states lies in shells that aren't named, such as most elements' outer s, or in no orbital, as between the atoms. Most metals' empty p shells aren't projected on, so their neighbours' counts and shares take in part of that weight.", "These states are calculated without spin–orbit coupling, which would split Pt 5d.", "The remaining notes are on the crystal's structure and ground state.", "r²SCAN puts the magnetic metals Cr, Fe and Co too low in energy beside many of their compounds, so one that has been made can seem unstable, most of all where that element is among its competing phases.", "r²SCAN can give a metal moments that are too large, or that the real one lacks, and can choose the wrong order."], "structure": {"cell": {"a": 3.897, "c": 7.786}, "sites": [["Cr", "1a", 0, 0, 0], ["Pt", "1c", 0.5, 0.5, 0], ["Pt", "1d", 0.5, 0.5, 0.5], ["Pt", "4i", 0, 0.5, 0.2518], ["Al", "1b", 0, 0, 0.5]], "relaxed_in": "r²SCAN", "starting_structure": "a calculated one, made by putting other elements into a structure from the Materials Project or the Crystallography Open Database and relaxing it with the learned potential PET-OMat"}, "values": {"filled_shells": {"Cr 3d": {"electrons_per_atom": 4.9, "centre_eV": -1.96, "lower_mark_eV": -5.2, "upper_mark_eV": -0.2}, "Pt 5d": {"electrons_per_atom": 8.9, "centre_eV": -3.66, "lower_mark_eV": -6.2, "upper_mark_eV": -1.1}, "Al 3p": {"electrons_per_atom": 2.1, "centre_eV": -5.09, "lower_mark_eV": -8.1, "upper_mark_eV": -1.5}}, "states_at_the_fermi_level_per_eV_per_atom": 1.08, "mean_states_per_eV_per_atom_in_ranges_from_the_fermi_level": {"−1.5 to 0 eV": 0.9, "−0.3 to 0 eV": 1.1, "0 to 0.3 eV": 0.81, "0 to 1.5 eV": 0.38}, "shares_at_the_fermi_level_percent": {"Pt 5d": 69, "Cr 3d": 24, "Al 3p": 1, "the rest": 6}, "states_at_the_fermi_level_per_eV_per_atom_of_its_element": {"Cr 3d": 2.03, "Pt 5d": 0.99, "Al 3p": 0.12}}, "ground_state": {"method": "r²SCAN", "program": "our DFT code", "energy_above_hull_meV_per_atom": 17, "magnetic_order": "ferromagnetic"}, "notes_on_the_results": {"notes": ["Within 1.5 eV of the Fermi level the density of states, per eV and atom and averaged over about 0.1 eV, is highest (1.18) at −0.10 eV. Within 1.5 eV of the Fermi level it is lowest (0.17) at +1.30 eV."]}, "run_times": {"this_property": ["Our DFT code, r²SCAN single point with density of states (8 atoms, 405 k-points, 2,601-point k-mesh for the density of states, spin-polarised): 31 s on 16 vCPUs (AMD EPYC)."]}}